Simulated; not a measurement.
{"formula": "FePtBr6", "space_group": "C2/c", "property": "relaxed structure and formation energy", "method": {"name": "r²SCAN+U+rVV10 (U = 2.5 eV on Fe)", "program": "dft", "known_error": "On oxides and halides with a U in our tests, it missed measured formation enthalpies by 0.03 eV per atom and volumes by 2% on average. Its competing phases and elements may have used any of our builds. Put on one zero, their energies agreed within 0.13 meV per atom in nine of ten, but about one magnetic run in fifty ended in another state."}, "notes": ["A learned potential took the relaxation's first steps, and DFT finished it. No distortion of lower symmetry was looked for, except any that an order of spins or orbitals brings, so the crystal may be unstable against one.", "The values with spin–orbit coupling rest on a further run, with no atom moved and the spins started along c. All the others leave it out.", "The hull is built from a list of measured and predicted phases of these elements, in the same method. Most of those were relaxed by a learned potential and then loosely by DFT, which in a few left the potential's cell as it was.", "The energies of the metals with a U, and of O₂, F₂ and Cl₂, each have a shift that is fitted to measured formation enthalpies.", "A label such as Br1 counts that element's sites, in the structure's order.", "The crystal's structure is within 0.1 Å of space group P-31c.", "Through its 6 Br, Fe shares edges with 3 Pt. Through its 6 Br, Pt shares edges with 3 Fe.", "The formation energy is relative to Fe's fitted energy, fcc Pt and solid Br₂.", "Our list of phases has no other structure of this formula, so none was compared.", "In our tests on five chlorides and bromides, the gap in r²SCAN with a U was up to 1.5 eV too narrow.", "r²SCAN+U+rVV10 can choose the wrong magnetic order, or give one to a crystal that really has none.", "With a U, an order of the d orbitals can distort a crystal far more than it really does."], "caution": "Some of these results are doubtful; see the notes after them.", "structure": {"cell": {"a": 6.473, "b": 11.204, "c": 11.99, "beta": 90.09}, "sites": [["Fe", "4e", 0, 0.0015, 0.25], ["Pt", "4e", 0, 0.6665, 0.25], ["Br", "8f", 0.15, 0.1746, 0.8704], ["Br", "8f", 0.1628, 0.4868, 0.8711], ["Br", "8f", 0.1875, 0.162, 0.3704]], "relaxed_in": "r²SCAN+U+rVV10 (U = 2.5 eV on Fe)", "before_relaxation": {"source": "a guess, made by putting other elements into another crystal's structure, and relaxing or resizing it with learned potentials", "space_group": "P-31c", "cell": {"a": 6.502, "c": 12.679}, "sites": [["Fe", "2a", 0, 0, 0.25], ["Pt", "2c", "1/3", "2/3", 0.25], ["Br", "12i", 0.0284, 0.3454, 0.1362]]}}, "values": {"formation_energy_eV_per_atom": -0.553, "energy_above_hull_meV_per_atom": 0, "band_gap_eV": 1.44, "gap_is_direct": false, "least_direct_gap_eV": 1.47, "density_g_per_cm3": 5.58, "volume_Å3_per_atom": 27.17, "magnetic_order": "antiferromagnetic", "kind_of_order_is_decided_in_this_method": true, "net_moment_μB_per_formula_unit": 0.0, "formation_energy_with_spin_orbit_eV_per_atom": -0.549, "band_gap_with_spin_orbit_eV": 1.47, "dimensions_of_bonding": 2, "is_polar": false, "nearest_neighbours_Å": {"Pt–Br": 2.48, "Fe–Br": 2.61}, "neighbours": {"Fe": "6 Br (2 at 2.61 and 4 at 2.63 Å) [FeBr₆ octahedron, angles 83 to 93°]", "Pt": "6 Br (2 at 2.48 and 4 at 2.49 Å) [PtBr₆ octahedron]", "Br1": "1 Pt at 2.49 Å and 1 Fe at 2.63 Å (Pt–Br–Fe 94°)", "Br2": "1 Pt at 2.48 Å and 1 Fe at 2.63 Å (Pt–Br–Fe 94°)", "Br3": "1 Pt at 2.49 Å and 1 Fe at 2.61 Å (Pt–Br–Fe 94°)"}, "shortest_distances_of_other_pairs_Å": {"Fe–Pt": 3.73}, "lowest_mixture_of_other_formulas": [{"formula": "PtBr4", "space_group": "Pbca", "share_of_atoms": 0.625, "formation_energy_eV_per_atom": -0.318, "structure_is_by_analogy": true}, {"formula": "FeBr2", "space_group": "P-3m1", "share_of_atoms": 0.375, "formation_energy_eV_per_atom": -0.838, "structure_is_from": "the Materials Project"}], "energy_above_that_mixture_meV_per_atom": -40}, "notes_on_the_results": {"notes": ["The crystal's relaxation began in space group P-31c with 16 atoms in the primitive cell, and didn't keep that symmetry.", "The strongest bonds, judged by their lengths, form layers, and the shortest contact between those is Br–Br at 3.76 Å.", "Occupations of the d shells' natural orbitals, out of 1 for each spin, with U = 2.5 eV on Fe: Fe, majority 1.00 × 5 and minority 0.98, 0.14, 0.12, 0.03 × 2.", "The electrons with a U may settle in several states, and this is the lowest that a search found in this cell. The orbitals with a U have less symmetry than the starting structure, and the atoms were free to follow.", "The band gap is indirect, from a point near k = (0.43, 0.01, −0.26) to a point near k = (0.4, 0, 0.33). At their nearest, the two edges' k-points lie 0.22 Å⁻¹ apart. The least direct gap lies at a point near k = (0.4, 0, −0.5). Here k is in the reciprocal axes of the conventional cell."]}, "run_times": {"relaxation_and_ground_state": ["The learned potential PET-OMat, first guess at the structure, which DFT may not use (16 atoms): 11 s on 4 vCPUs (AMD EPYC).", "r²SCAN+U+rVV10 single point, 10 runs (16 atoms): from 18 s (18 k-points, light settings) to 70 s (32 k-points, spin-polarised) on 4 vCPUs (Intel Xeon), summing to 6.5 min.", "r²SCAN+U+rVV10 single point, 10 runs (spin-polarised): from 6 s (16 atoms, 24 k-points, light settings) to 26 s (32 atoms, 12 k-points, light settings) on 16 vCPUs (AMD EPYC), summing to 2.0 min.", "r²SCAN+U+rVV10 search for the lowest filling of the orbitals, 3 runs (16 atoms, 12 k-points, spin-polarised, light settings): 85 s to 18 min each on 4 vCPUs (Intel Xeon), summing to 28 min.", "r²SCAN+U+rVV10 relaxation, 5 runs (16 atoms, spin-polarised): from 15 s (24 k-points, 4 steps) to 2.1 min (24 k-points, 16 steps) on 16 vCPUs (AMD EPYC), summing to 3.6 min.", "r²SCAN+U+rVV10 single point with band energies, 4 runs (16 atoms, spin-polarised): from 13 s (18 k-points, bands at 13 k-points) to 37 s (108 k-points, bands at 51 k-points) on 16 vCPUs (AMD EPYC), summing to 99 s.", "r²SCAN+U+rVV10+SOC single point with band energies (16 atoms, 18 k-points, bands at 13 k-points): 31 s on 16 vCPUs (AMD EPYC).", "Together these used 4.4 vCPU-hours."]}}